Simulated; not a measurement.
{"film": "hydrogenated amorphous silicon carbonitride (SiCN:H) with 21% H", "guest": "Pt", "method": "Plane-wave PAW DFT in our DFT code, at Γ, in fixed periodic cells with one added atom of the guest. Many starts were proposed by a learned potential, and r²SCAN found every structure here, with a cutoff of 330 eV, coarse grids and a held total spin. Energies are single points at those structures, with a free spin and the program's search for lower electronic states, in r²SCAN, r²SCAN+rVV10 and PBEsol at 570 eV, and in HSE06 and DD-PBE0 at 510 eV. (The cutoffs are smooth, and the program's warnings quote their upper ends, 10% higher.) Another method may prefer another site, spin or path than r²SCAN's. DD-PBE0 is PBE0 with 1/ε∞ of exact exchange, here 0.23. A full shell with a wide gap was tested for a magnetic state only in r²SCAN. There is no spin–orbit coupling, and no thermal or zero-point term. A cell's highest filled and lowest empty Kohn–Sham levels are given where they lie at the guest, shifted for its images, which can put them outside the gap.", "cells": "The film is modelled by 5 periodic cells, with no surface, which were chosen from 12 for a low energy and a wide gap. Each was built from chosen groups, with no dangling bond, by Wooten, Winer and Weaire's bond switching on our own rough springs, at a chosen 2.35 g/cm³, so its chemistry is assumed, and a deposited film has more defects. The learned potential PET-MAD-S 1.6 then relaxed each, with or without a brief anneal, and kept whichever of 60 or more local disturbances lowered it, and r²SCAN+rVV10 relaxed it to zero stress. This record uses 2 of them. Once relaxed, the first has one twofold N.", "check_against_measurements": "We found no measured energy of solution or charge level to check these against. Ten ions' bonds in silica, two silicate glasses and As₂Se₃ were a mean of 3.7% from those in X-ray absorption, and mostly too long, which missed our mark of 3%. The measured ions have compensating charges nearby, which these lack, and six are in a glass of another composition.", "known_errors": "Cells scatter by a median 0.14 eV, and in 10 trials another seed's first search moved the stablest energy by a mean of 0.15 eV (each about 6% of a typical one), and at worst by 0.65 eV. In cells four times as large, 9 energies at charge +1 moved by a mean of 0.02 eV (about 1%), 16 at +2 by 0.10 eV (2%), and 10 at higher charges by 0.25 eV (5%), and at worst by 0.53 eV. About a tenth of charged sites have a potential that is centred away from the guest, and can be further off. VASP's r²SCAN, at the same structures, differed from 21 energies of solution by a mean of 0.04 eV (1.5%). A search twice as hard found a site over 0.1 eV lower for 16 of 81 charges, and ended that much higher for 3. Real films have rarer and deeper sites, and other defects, than a few small cells do, and their density may differ.", "film_alone": {"atoms_in_a_cell": {"Si": 46, "N": 32, "C": 26, "H": 28}, "density_g_per_cm3": 2.51, "r²SCAN_permittivity_at_Γ_as_a_median_of_three_cells": {"static": 7.48, "optical": 4.29}, "gap_at_Γ_eV": {"r²SCAN": 3.16, "r²SCAN+rVV10": 3.14, "PBEsol": 2.68, "HSE06": 3.91, "DD-PBE0": 4.5}, "flaws_summed_over_these_cells": {"N with 2 bonds": 1, "C with 5 bonds": 1, "Si with 5 bonds": 1, "N with 4 bonds": 1}}, "definitions": "An energy of solution is that of moving one atom from its own crystal (fcc Pt, relaxed in each semilocal method on a dense mesh), or from the vacuum, to the lowest site found in a cell. Any electrons go to or from the middle of that method's gap. A real contact sets another Fermi level, and each eV higher adds the charge × 1 eV, so a negative energy needn't mean that the metal dissolves. A charge is the whole cell's, and needn't be the guest's oxidation state. Its images are corrected by Kumagai and Oba's scheme. Charges from −1 to +4 were tried. A learned potential relaxed over 100 starts in a cell, in its voids and its bonds, and at each charge r²SCAN relaxed the lowest few and some others. In cell 1 r²SCAN also started from low sites found there for Rh. The guest replaces no atom, so a slow reaction with the film could end lower. A charge has values only if r²SCAN leaves no loose electron, hole or spin in the film in at least half of the cells, though the film's own bonds may take up or give a pair of electrons. A level under 0 or over the gap lies in a band. Two of the film's atoms count as bonded up to 0.33 Å over their covalent radii's sum, unless both are Si, Ge, B or P and they share two or more N, O or C neighbours. A bond is listed as broken or made only if their distance also changes by over 0.5 Å, and a metal's contacts with metals, Si or Ge aren't listed.", "stablest_charge_at_mid-gap": {"r²SCAN": "0", "r²SCAN+rVV10": "0", "PBEsol": "0", "HSE06": "0", "DD-PBE0": "0"}, "its_mean_energy_of_solution_eV": {"from_its_crystal": {"PBEsol": 0.02}, "from_the_free_atom": {"r²SCAN": -5.9, "r²SCAN+rVV10": -6.34, "PBEsol": -6.39, "HSE06": -5.07, "DD-PBE0": -5.09}}, "references'_moments_μB": {"the_free_atom": 2.0}, "mean_charge_levels_over_the_valence_edge_eV": {"r²SCAN": {"+4/+2": -0.49, "+2/+1": 0.32, "0/−1": 2.09}, "r²SCAN+rVV10": {"+4/+2": -0.48, "+2/+1": 0.33, "+1/0": 0.92, "0/−1": 2.08}, "PBEsol": {"+4/+2": -0.48, "+2/+1": 0.31, "+1/0": 0.7, "0/−1": 2.05}, "HSE06": {"+4/+2": 0.04, "+2/+1": 1.05, "+1/0": 1.41, "0/−1": 2.67}, "DD-PBE0": {"+4/+2": 0.34, "+2/+1": 1.34, "+1/0": 1.7, "0/−1": 2.96}}, "methods_agree_on": {"the_stablest_charge": true, "the_sign_from_its_crystal": false, "the_sign_from_the_free_atom": true}, "by_charge": {"−1": {"mean_from_its_crystal_eV": {"PBEsol": 0.73}, "mean_from_the_free_atom_eV": {"r²SCAN+rVV10": -5.83, "PBEsol": -5.68, "HSE06": -4.35, "DD-PBE0": -4.38}, "r²SCAN_lowest_sites": {"cell 1": {"charge_correction_in_that_eV": 0.18, "film's_bonds_changed": {"broken": {"Si–C": 3, "Si–N": 2, "Si–H": 2}, "made": {"Si–N": 3, "Si–C": 2, "Si–H": 1}}, "neighbours_Å": "H 1.55, Si 2.19, N 2.21", "guest's_Bader_charge_e": -0.66, "cell's_moment_μB": 1.0}, "cell 2": {"from_its_crystal_eV": -0.87, "charge_correction_in_that_eV": 0.28, "film's_bonds_changed": {"broken": {"Si–N": 2, "Si–C": 1, "Si–H": 1}, "made": {"N–H": 1}}, "neighbours_Å": "Si 2.30, Si 2.34, Si 2.35, C 2.40", "guest's_Bader_charge_e": -1.26, "cell's_moment_μB": 1.0, "guest's_Hirshfeld_moment_μB": 0.32, "highest_filled_level": {"over_the_film's_valence_edge_eV": 2.0, "share_on_the_guest": 0.26}, "lowest_empty_level": {"over_the_film's_valence_edge_eV": 2.75, "share_on_the_guest": 0.28}, "atoms_within_3.6_Å_of_the_guest_xyz": "Si 2.19 -0.55 -0.48; Si -1.16 -1.30 1.56; Si -0.90 0.25 -2.16; C 1.75 -1.16 1.16; H -1.97 1.34 1.02; H 0.34 0.47 2.68; N 0.77 0.23 -2.98; N 0.13 -3.10 -0.33; H -3.04 0.73 -0.22; Si 0.97 -2.84 1.22; H 1.46 2.15 1.98; H -0.24 2.25 2.37; C -2.92 1.51 0.52; N 2.28 -1.89 -1.61; H 1.41 2.94 -0.85; N -1.56 -1.33 -2.76; N -2.45 -2.38 0.84; C 3.44 0.80 -0.67"}}}, "0": {"mean_from_its_crystal_eV": {"PBEsol": 0.02}, "mean_from_the_free_atom_eV": {"r²SCAN": -5.9, "r²SCAN+rVV10": -6.34, "PBEsol": -6.39, "HSE06": -5.07, "DD-PBE0": -5.09}, "r²SCAN_lowest_sites": {"cell 1": {"film's_bonds_changed": {"broken": {"Si–C": 2, "Si–N": 1, "Si–H": 1}, "made": {"Si–N": 3, "Si–C": 1}}, "neighbours_Å": "H 1.55, N 2.17, Si 2.21, H 2.24", "guest's_Bader_charge_e": -0.62, "cell's_moment_μB": 0}, "cell 2": {"from_its_crystal_eV": -1.28, "film's_bonds_changed": {"broken": {"Si–N": 2, "Si–C": 1, "Si–H": 1}, "made": {"N–H": 1}}, "neighbours_Å": "Si 2.36, Si 2.36, Si 2.36, C 2.46", "guest's_Bader_charge_e": -1.19, "cell's_moment_μB": 0, "highest_filled_level": {"over_the_film's_valence_edge_eV": 0.19, "share_on_the_guest": 0.19}, "lowest_empty_level": {"over_the_film's_valence_edge_eV": 1.99, "share_on_the_guest": 0.27}}}}, "+1": {"mean_from_its_crystal_eV": {"r²SCAN": 0.41, "r²SCAN+rVV10": 0.41, "PBEsol": 0.67}, "mean_from_the_free_atom_eV": {"r²SCAN": -5.25, "r²SCAN+rVV10": -5.7, "PBEsol": -5.75, "HSE06": -4.53, "DD-PBE0": -4.54}, "r²SCAN_lowest_sites": {"cell 1": {"charge_correction_in_that_eV": 0.13, "film's_bonds_changed": {"broken": {"Si–C": 2, "Si–N": 1, "Si–H": 1}, "made": {"Si–N": 1, "C–C": 1}}, "neighbours_Å": "H 1.58, N 2.20, Si 2.32, Si 2.32, C 2.40, Si 2.44", "guest's_Bader_charge_e": -0.9, "cell's_moment_μB": 1.0, "atoms_within_3.6_Å_of_the_guest_xyz": "H -0.20 -1.47 0.54; N 0.32 2.09 0.59; Si 0.00 1.22 1.97; Si 1.69 0.32 -1.55; C 0.45 -0.98 -2.15; Si -1.55 -0.19 -1.87; H -1.95 1.76 -0.38; H -0.49 -2.87 -0.20; C -2.61 1.04 -0.86; H -3.17 0.54 -0.06; H -1.62 -2.47 1.45; H 1.99 0.17 2.64; N 1.24 0.72 3.04; C 3.26 0.56 -0.64; H 3.37 0.02 0.29; H -0.30 -1.62 2.97; H 3.08 1.61 -0.36; Si 0.42 3.48 -0.33; H 3.07 -1.82 0.19"}, "cell 2": {"from_its_crystal_eV": 0.15, "charge_correction_in_that_eV": 0.14, "film's_bonds_changed": {"broken": {"Si–N": 2, "Si–C": 1, "Si–H": 1}, "made": {"N–H": 1}}, "neighbours_Å": "Si 2.38, Si 2.41, C 2.43, Si 2.48", "guest's_Bader_charge_e": -0.97, "cell's_moment_μB": 1.0, "lowest_empty_level": {"over_the_film's_valence_edge_eV": 0.12, "share_on_the_guest": 0.22}}}}, "+4": {"mean_from_its_crystal_eV": {"r²SCAN": 5.81, "r²SCAN+rVV10": 5.74, "PBEsol": 5.34}, "mean_from_the_free_atom_eV": {"r²SCAN": 0.14, "r²SCAN+rVV10": -0.36, "PBEsol": -1.07, "HSE06": 0.2, "DD-PBE0": 0.2}, "r²SCAN_lowest_sites": {"cell 1": {"charge_correction_in_that_eV": 2.97, "film's_bonds_changed": {"broken": {"Si–N": 3, "Si–H": 2, "Si–C": 4}, "made": {"Si–C": 2, "Si–H": 1, "Si–N": 3, "C–H": 1}}, "guest's_Bader_charge_e": 0.14, "cell's_moment_μB": 0, "lowest_empty_level": {"over_the_film's_valence_edge_eV": 0.65}}, "cell 2": {"from_its_crystal_eV": 5.91, "charge_correction_in_that_eV": 2.27, "film's_bonds_changed": {"broken": {"Si–H": 2, "Si–C": 3, "Si–N": 1}, "made": {"Si–C": 1, "N–H": 1, "C–C": 1, "C–H": 1}}, "neighbours_Å": "Si 2.31, Si 2.32, Si 2.35, Si 2.84", "guest's_Bader_charge_e": -1.36, "cell's_moment_μB": 0}}}}, "charges_with_no_value": {"+3": "In r²SCAN a hole lies in the film, or in a new bond between its anions, in most or all of the cells."}, "doubts": ["Some of these results are doubtful; see the notes after them."], "notes_on_the_results": {"doubts": ["At charge −1 in cell 1, in r²SCAN, r²SCAN+rVV10, PBEsol, HSE06 and DD-PBE0, much of the spin lies in the film, away from the guest.", "At charge −1 in cell 1, the guest binds to or undoes a flaw of the cell's own (C with 5 bonds, N with 2 bonds), which may hold some of the charge, and may be rarer in a real film.", "At charge −1 in cell 1, the film ends 2.94 eV lower in r²SCAN once the guest is taken out again, and that gain isn't counted.", "At charge −1 in cell 2, the guest binds to or undoes a flaw of the cell's own (N with 4 bonds, Si with 5 bonds), which may hold some of the charge, and may be rarer in a real film.", "At charge 0 in cell 1, the guest binds to or undoes a flaw of the cell's own (C with 5 bonds, N with 2 bonds), which may hold some of the charge, and may be rarer in a real film.", "At charge 0 in cell 1, a site that was lower only by the film's own settling was passed over.", "At charge 0 in cell 1, the film ends 1.94 eV lower in r²SCAN once the guest is taken out again, and that gain isn't counted.", "At charge 0 in cell 2, the guest binds to or undoes a flaw of the cell's own (N with 4 bonds, Si with 5 bonds), which may hold some of the charge, and may be rarer in a real film.", "At charge +1 in cell 1, in r²SCAN, r²SCAN+rVV10, PBEsol, HSE06 and DD-PBE0, much of the spin lies in the film, away from the guest.", "At charge +1 in cell 1, the guest binds to or undoes a flaw of the cell's own (N with 2 bonds), which may hold some of the charge, and may be rarer in a real film.", "At charge +1 in cell 1, the film ends 1.04 eV lower in r²SCAN once the guest is taken out again, and that gain isn't counted.", "At charge +1 in cell 2, the guest binds to or undoes a flaw of the cell's own (N with 4 bonds, Si with 5 bonds), which may hold some of the charge, and may be rarer in a real film.", "At charge +2 in cell 1, the guest binds to or undoes a flaw of the cell's own (C with 5 bonds, N with 2 bonds), which may hold some of the charge, and may be rarer in a real film.", "At charge +2 in cell 1, the film ends 0.83 eV lower in r²SCAN once the guest is taken out again, and that gain isn't counted.", "At charge +2 in cell 2, the guest binds to or undoes a flaw of the cell's own (N with 4 bonds, Si with 5 bonds), which may hold some of the charge, and may be rarer in a real film.", "At charge +4 in cell 1, the guest binds to or undoes a flaw of the cell's own (N with 2 bonds), which may hold some of the charge, and may be rarer in a real film.", "At charge +4 in cell 1, the film ends 1.08 eV lower in r²SCAN once the guest is taken out again, and that gain isn't counted."]}, "run_times": ["the guest's starting places, by geometry alone, 2 runs: 15 s each on 4 vCPUs (AMD EPYC 9755).", "relaxations with a learned potential, and not DFT, 24 runs (133 atoms): 3 to 31 s each on one shared H100.", "relaxations at each charge, in r²SCAN at the searches' cutoff, in our DFT code, 2 runs (133 atoms): 244 to 258 s each on one H100.", "relaxations at each charge, in r²SCAN at the searches' cutoff, in our DFT code, 7 runs (133 atoms): 59 to 1,112 s each on 4 vCPUs (AMD EPYC 9755).", "single points in r²SCAN, then r²SCAN+rVV10, then PBEsol, with the search for lower states, in our DFT code, 12 runs (132 to 133 atoms): 62 to 357 s each on 8 vCPUs (AMD EPYC, AMD EPYC 9755).", "single points in HSE06, then DD-PBE0, with the search for lower states, in our DFT code, 2 runs (132 atoms): 12 s each on one H200.", "relaxations of the film with the guest taken out, in r²SCAN at the searches' cutoff, in our DFT code, 5 runs (132 atoms): 58 to 365 s each on 4 vCPUs (AMD EPYC, AMD EPYC 9755).", "single points in r²SCAN, with the search for lower states, in our DFT code, 5 runs (132 atoms): 46 to 570 s each on 8 vCPUs (AMD EPYC 9755).", "single points in HSE06, then DD-PBE0, with the search for lower states, in our DFT code, 10 runs (133 atoms): 23 to 39 s each on one H100.", "the free atom in r²SCAN, in our DFT code (1 atoms): 597 s on 8 vCPUs (Intel Xeon).", "the free atom in r²SCAN+rVV10, in our DFT code (1 atoms): 1,055 s on 8 vCPUs (Intel Xeon).", "the free atom in PBEsol, in our DFT code (1 atoms): 42 s on 8 vCPUs (AMD EPYC).", "the free atom in HSE06, in our DFT code (1 atoms): 280 s on 8 vCPUs (Intel Xeon).", "the free atom in DD-PBE0, in our DFT code (1 atoms): 95 s on 8 vCPUs (AMD EPYC 9755).", "the guest's own crystal, relaxed in r²SCAN, in our DFT code (1 atoms): 18 s on 8 vCPUs (Intel Xeon).", "the guest's own crystal, relaxed in r²SCAN+rVV10, in our DFT code (1 atoms): 19 s on 8 vCPUs (Intel Xeon).", "the guest's own crystal, relaxed in PBEsol, in our DFT code (1 atoms): 13 s on 8 vCPUs (Intel Xeon)."]}